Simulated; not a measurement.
{"formula": "CdSnSbAs", "space_group": "Cc", "property": "orbital make-up of the electronic states", "method": {"name": "r²SCAN+rVV10, with Löwdin's projections of the states", "program": "our DFT code", "known_error": "In our tests on 61 crystals, our DFT code and VASP agreed within 0.05 eV on a centre and 1 point on a share nine times in ten, but another choice of orbitals often changes a share by 10 to 60% of itself, and typically moves a centre by 0.1 eV, or by 0.3 for an early metal's d and 0.7 for a metal's p."}, "notes": ["Our DFT code projects the states on free atoms' orbitals, made orthogonal by Löwdin's method, and our own script averages over energy, so counts and shares are approximate.", "A shell's centre is the mean energy of the middle 80% of its filled states, over all its element's atoms, and its marks are the means around their 10% and 90% points. Its count includes its share of the bonds, so a formally empty shell has one too.", "In our tests against measurement (in arXiv:1505.05245 and arXiv:2007.11150), r²SCAN put the d states of Zn and Cd 1.6 to 3.2 eV too high.", "Energies are from the Fermi level, and states are counted down to −17 eV. A shell may have gaps between its marks, so its centre is a mean and needn't be a level. Weight in a distant band can pull a mark far out, and the centre too.", "Densities of states are of both spins, and are converged to about 5%, except beside narrow peaks and in dips. Those at the Fermi level are averaged over about 0.1 eV, so beside a steep edge they take in its tail.", "The rest of the states lies in shells that aren't named, such as most elements' outer s, or in no orbital, as between the atoms. Most metals' empty p shells aren't projected on, so their neighbours' counts and shares take in part of that weight.", "These states are calculated without spin–orbit coupling, which would split Sb 5p and Sn 5p."], "caution": "The crystal's structure or ground state is in some doubt; see the notes after the results.", "values": {"filled_shells": {"Cd 4d": {"electrons_per_atom": 10.0, "centre_eV": -8.75, "lower_mark_eV": -9.1, "upper_mark_eV": -8.4}, "Sn 5s": {"electrons_per_atom": 1.4, "centre_eV": -8.04, "lower_mark_eV": -11.9, "upper_mark_eV": -5.2}, "Sn 5p": {"electrons_per_atom": 2.3, "centre_eV": null, "lower_mark_eV": null, "upper_mark_eV": -1.6}, "Sb 5s": {"electrons_per_atom": 1.7, "centre_eV": -9.29, "lower_mark_eV": -10.5, "upper_mark_eV": -4.7}, "Sb 5p": {"electrons_per_atom": 3.8, "centre_eV": -2.38, "lower_mark_eV": -5.9, "upper_mark_eV": -0.7}, "As 4s": {"electrons_per_atom": 1.7, "centre_eV": -11.0, "lower_mark_eV": -12.0, "upper_mark_eV": -5.6}, "As 4p": {"electrons_per_atom": 4.0, "centre_eV": -2.79, "lower_mark_eV": -6.3, "upper_mark_eV": -1.0}}, "states_at_the_fermi_level_per_eV_per_atom": 0.003, "mean_states_per_eV_per_atom_in_ranges_from_the_fermi_level": {"−1.5 to 0 eV": 0.41, "−0.3 to 0 eV": 0.065, "0 to 0.3 eV": 0.0, "0 to 1.5 eV": 0.17}, "shares_at_the_fermi_level_percent": {"Sb 5p": 51, "As 4p": 34, "Sn 5p": 4, "Cd 4d": 2, "Sn 5s": 1, "As 4s": 1, "Sb 5s": 1, "the rest": 6}, "states_at_the_fermi_level_per_eV_per_atom_of_its_element": {"Cd 4d": 0.0, "Sn 5s": 0.0, "Sn 5p": 0.0, "Sb 5s": 0.0, "Sb 5p": 0.005, "As 4s": 0.0, "As 4p": 0.003}}, "structure": {"cell": {"a": 8.956, "b": 8.956, "c": 7.596, "beta": 125.35}, "sites": [["Cd", "4a", 0, 0.1384, 0], ["Sn", "4a", 0.0236, 0.3848, 0.5], ["Sb", "4a", 0.1387, 0.1235, 0.7504], ["As", "4a", 0.1379, 0.3772, 0.2497]], "relaxed_in": "r²SCAN+rVV10", "starting_structure": "a calculated one from the Open Quantum Materials Database"}, "ground_state": {"method": "r²SCAN+rVV10", "program": "our DFT code", "energy_above_hull_meV_per_atom": 10, "magnetic_order": "none"}, "notes_on_the_results": {"notes": ["Part of Sn 5p lies far down, among the s bands, which pull its lower mark down to −10.5 eV, and can pull its centre too, which comes out at −4.10 eV, so neither is given as a value.", "Within 1.5 eV of the Fermi level the density of states, per eV and atom and averaged over about 0.1 eV, is highest (0.71) at the upper end of that range. Unaveraged, it is under 0.002, as in a gap or a very light band, from about −0.02 to +0.43 eV.", "The remaining notes are on the crystal's structure and ground state.", "The ground state's bands, in r²SCAN+rVV10, touch or overlap only slightly, and that functional can close a real gap."]}, "run_times": {"this_property": ["Our DFT code, r²SCAN+rVV10 single point with density of states (8 atoms, 5×5×5 k-mesh, 1,584-point k-mesh for the density of states): 63 s on 16 vCPUs (AMD EPYC)."]}}